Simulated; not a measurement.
{"material": "Pnma HfSi(110) on Pm-3m BaMoO₃(100)", "family": "joints between two conductors", "design": {"substrate": "BaMoO3", "film": "HfSi", "fit": 1}, "method": "Our DFT code. r²SCAN+rVV10 with PAW at 480 eV and a dipole correction, on two stoichiometric slabs that meet at one interface, in vacuum. Each slab is about 12 Å thick. The learned potential PET-MAD, with D3, thins the strained film, relaxes each slab's far face, and searches the placings of a few stored endings. It moves a magnetic metal, and some other magnets, only as a whole, and those thin as a usual metal does. For up to three pairs of endings, DFT then relaxes up to 6 Å on each side of the interface, with the rest of the film rigid, and the same atoms of each slab alone. The values are those of the pair with the highest work of separation less the cost of its two cuts, which is the potential's less what the bare slabs gain in DFT. The crystals were relaxed once beforehand in VASP's r²SCAN+rVV10, and PET-MAD ranked their faces.", "check_against_measurements": {"summary": "The works were compared with published values for 30 pairs. The 6 pairs of solid elements, whose values rest on estimated surface energies, were 0.27 J/m² off (root mean square), but the 24 of a metal on a carbide, nitride or boride, mostly measured as liquid drops and then raised by 28% (the median by which the solid metals' calculated surface energies exceed their liquids' measured surface tensions), were 1.3 J/m² too high on average, and their differences hardly beat predicting none (1.15 against 1.26 J/m²). The work functions of 41 faces, nearly all of elements, were 0.31 eV off, and 0.11 eV too low on average. Works between other compounds, and the distance, are unchecked. About a fifth of the library was added after this comparison: most of its magnets, ordered alloys and semimetals, every crystal of over 24 atoms, and those with Pr, Nd or a noble gas.", "properties": {"work of separation": {"bar": "missed, with an error in a change of 1.18 J/m², against a bar of 0.45 and 1.44 for predicting no change", "least_change_taken_as_resolved": "1.45 J/m²"}, "contact potential": {"bar": "missed, with an error in a change of 0.41 eV, against a bar of 0.30 and 0.82 for predicting no change", "least_change_taken_as_resolved": "0.45 eV"}}}, "no_result": "The electrons did not reach self-consistency.", "run_times": ["structure search with the learned potential PET-MAD and D3 (204 atoms): 440 s on 16 vCPUs (AMD EPYC).", "r²SCAN+rVV10 relaxation of a slab in our DFT code, 3 runs (120 to 204 atoms): 1,497 to 10,016 s each on 16 vCPUs (Intel Xeon).", "a step, with no result: 3,582 s on 16 vCPUs (Intel Xeon).", "r²SCAN+rVV10 relaxation of a slab in our DFT code, 3 runs (84 to 204 atoms): 104 to 930 s each on 16 vCPUs (AMD EPYC, Intel Xeon).", "r²SCAN+rVV10 single point of a slab in our DFT code, 3 runs (84 to 204 atoms): 45 to 469 s each on 16 vCPUs (Intel Xeon).", "r²SCAN+rVV10 relaxation of a slab in our DFT code (120 atoms): 965 s on 16 vCPUs (Intel Xeon).", "r²SCAN+rVV10 single point of a slab in our DFT code (120 atoms): 604 s on 16 vCPUs (Intel Xeon)."]}